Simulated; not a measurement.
{"formula": "K2MgF4", "space_group": "I4/mmm", "property": "spin–orbit splittings at the band edges", "method": {"name": "r²SCAN with spin–orbit coupling", "program": "dft", "known_error": "In our tests on 11 semiconductors with no atom heavier than tellurium, r²SCAN's split-off energies were typically 5% under the measured ones (in Carrier and Wei, arXiv:cond-mat/0403409), while its gaps are usually too narrow, and its spin splittings have had only one test against measurement (Sakano et al., arXiv:1205.3005)."}, "notes": ["The bands, and so the gap, were made self-consistent with spin–orbit coupling, with no atom moved.", "The crystal has an inversion, which with time reversal keeps every level twofold, so no band's spins are split.", "Coordinates of k are in the reciprocal axes of the conventional cell.", "The remaining notes are on the crystal's structure and ground state.", "The gap of a halide in r²SCAN is typically 25 to 35% too narrow, by our tests."], "values": {"r²SCAN_gap_without_the_coupling_eV": 7.5, "r²SCAN_gap_with_the_coupling_eV": 7.5, "valence_top_at": "zone-boundary point k = (0.5, 0.5, 0)", "conduction_bottom_at": "Γ", "valence_spin_splitting_meV": 0, "valence_spin_splitting_coefficient_α_eV_Å": 0, "conduction_spin_splitting_meV": 0, "conduction_spin_splitting_coefficient_α_eV_Å": 0}, "structure": {"cell": {"a": 3.959, "c": 13.126}, "sites": [["K", "4e", 0, 0, 0.3524], ["Mg", "2a", 0, 0, 0], ["F", "4c", 0, 0.5, 0], ["F", "4e", 0, 0, 0.1522]], "relaxed_in": "r²SCAN", "starting_structure": "a calculated one from the Materials Project"}, "ground_state": {"method": "r²SCAN", "program": "dft", "energy_above_hull_meV_per_atom": 0, "magnetic_order": "none"}, "notes_on_the_results": {"notes": ["Without the coupling, neither edge is a threefold level that lies clear of the other bands, so no split-off energy is given."]}, "run_times": {"this_property": ["r²SCAN+SOC single point with band energies (7 atoms, 100 k-points, with a search for the band edges over many further k-points): 7 s on 16 vCPUs (AMD EPYC)."]}}